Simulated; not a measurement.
{"formula": "YPtAu2", "space_group": "I4/mmm", "property": "Bader charges", "method": {"name": "r²SCAN, with Bader's analysis of the density", "program": "our DFT code", "known_error": "In our tests on over 100 crystals, our DFT code's and VASP's mean charges of an element differed by 0.01 e in the median, and by about 0.3 e at most, in perchlorates, where our DFT code's match a calculation with all the electrons."}, "notes": ["A Bader charge is not an oxidation state: in a salt it's usually smaller, and in an alloy it also counts how the atoms share the space.", "Our own script averages the atoms' charges, and gives any maximum of the density on a bond between two like atoms of a non-metal or metalloid to those atoms.", "Electrons between the atoms, as in an electride, count as an atom's unless the density has a maximum there.", "The values leave out spin–orbit coupling."], "values": {"mean_charges_e": {"Y": 1.83, "Pt": -0.81, "Au": -0.51}, "mean_basin_volumes_Å3": {"Y": 13.1, "Pt": 21.4, "Au": 20.3}}, "structure": {"cell": {"a": 4.113, "c": 8.874}, "sites": [["Y", "2a", 0, 0, 0], ["Pt", "2b", 0, 0, 0.5], ["Au", "4d", 0, 0.5, 0.25]], "relaxed_in": "r²SCAN", "starting_structure": "a calculated one from the Alexandria database"}, "ground_state": {"method": "r²SCAN", "program": "our DFT code", "energy_above_hull_meV_per_atom": 48, "magnetic_order": "none"}, "run_times": {"this_property": ["Our DFT code, r²SCAN single point with Bader charges (4 atoms, 3,200 k-points): 21 s on 4 vCPUs (AMD EPYC)."]}}